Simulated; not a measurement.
{"formula": "C", "space_group": "P6_3/mmc", "property": "band gap", "method": {"name": "HSE06, without phonons or spin–orbit coupling", "program": "dft", "known_error": "In our tests HSE06 closed several narrow gaps, of up to 0.3 eV, and an optical one of 0.75 eV. A zero can also be false where the real crystal has a lower symmetry."}, "caution": "The crystal's structure or ground state is in some doubt; see the notes after the results.", "structure": {"cell": {"a": 2.455, "c": 6.679}, "sites": [["C", "2b", 0, 0, 0.25], ["C", "2c", "1/3", "2/3", 0.25]], "relaxed_in": "r²SCAN+rVV10", "starting_structure": "a calculated one from the Materials Project"}, "values": {"band_gap_eV": 0.0}, "measured": ["Measured: band gap 0.0 eV (graphite, 0 K)."], "ground_state": {"method": "r²SCAN+rVV10", "program": "dft", "energy_above_hull_meV_per_atom": 0, "band_gap_eV": 0.0, "magnetic_order": "none"}, "notes_on_the_results": {"notes": ["The valence and conduction bands overlap, by at least 0.03 eV.", "The remaining notes are on the crystal's structure and ground state.", "The crystal's relaxation moved far from the starting structure.", "The ground state's bands, in r²SCAN+rVV10, touch or overlap only slightly, and that functional can close a real gap."]}, "run_times": {"this_property": ["HSE06 single point with band energies (4 atoms, 484 k-points, bands at 4 k-points): 10 s on 16 vCPUs (AMD EPYC)."]}}